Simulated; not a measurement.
{"formula": "Na3Ir(NO2)6", "space_group": "R-3m", "property": "infrared spectrum", "method": {"name": "r²SCAN, from the harmonic vibrations at Γ and the Born charges", "program": "dft", "known_error": "In our tests of r²SCAN on 200 measured infrared and Raman lines of 41 crystals, half of the frequencies were within 1.6% and nine in ten within 7%, soft ones worst, but no intensity was compared with a measurement."}, "notes": ["By symmetry, the optical modes are 7A1g + 10Eg, seen in Raman spectra alone; 8A2u + 11Eu, seen in infrared spectra alone; and 3A1u + 3A2g, seen in neither.", "Only a few kinds of bond are examined in naming a mode's motion, so it may also stretch others.", "The lines are at their harmonic, transverse frequencies. Stability away from Γ wasn't calculated. Intensities are areas, averaged over directions and for a mole of the formula as it's written. A relative one has the largest as 100, and is null where symmetry forbids the line. Brackets give the direction of the field that is absorbed. Only the main shares of the kinetic energy are given.", "The values leave out spin–orbit coupling.", "The remaining notes are on the crystal's structure and ground state.", "In our tests on compounds of Rh, Ir, Pd, Pt or Au with oxygen or a halogen, the gap in r²SCAN was typically 30 to 50% narrower than HSE06's, which may itself be too wide."], "caution": "Some of these results are doubtful; see the notes after them.", "structure": {"cell": {"a": 7.945, "c": 14.698}, "sites": [["Na", "3a", 0, 0, 0], ["Na", "6c", 0, 0, 0.2327], ["Ir", "3b", 0, 0, 0.5], ["N", "18h", 0.1256, 0.8744, 0.5771], ["O", "18h", 0.1243, 0.8757, 0.6608], ["O", "18h", 0.1283, 0.8717, 0.1292]], "relaxed_in": "r²SCAN", "starting_structure": "a calculated one from the Materials Project"}, "values": {"infrared_active_lines": 19, "strongest_line_cm-1": 1460, "its_intensity_km_per_mol": 3547, "total_intensity_km_per_mol": 8460, "highest_polar_longitudinal_frequency_cm-1": 1536, "lines": [{"frequency_cm-1": 23, "symmetry": "A2g", "relative_intensity": null, "raman_active": false, "kinetic_energy": "O 84%, N 16%", "motion": "shifts NO₂ groups"}, {"frequency_cm-1": 67, "symmetry": "Eg", "relative_intensity": null, "raman_active": true, "kinetic_energy": "O 52%, Na 35%", "motion": "shifts NO₂ groups"}, {"frequency_cm-1": 69, "symmetry": "A2g", "relative_intensity": null, "raman_active": false, "kinetic_energy": "O 96%", "motion": "turns NO₂ groups"}, {"frequency_cm-1": 78, "symmetry": "Eu (⊥ c)", "relative_intensity": 0, "raman_active": false, "kinetic_energy": "O 56%, Na 37%"}, {"frequency_cm-1": 125, "symmetry": "Eu (⊥ c)", "relative_intensity": 4, "raman_active": false, "kinetic_energy": "Na 74%, O 18%"}, {"frequency_cm-1": 130, "symmetry": "A1g", "relative_intensity": null, "raman_active": true, "kinetic_energy": "O 54%, Na 33%", "motion": "shifts NO₂ groups"}, {"frequency_cm-1": 147, "symmetry": "Eu (⊥ c)", "relative_intensity": 3, "raman_active": false, "kinetic_energy": "O 71%, Na 23%", "motion": "turns NO₂ groups"}, {"frequency_cm-1": 150, "symmetry": "A2u (∥ c)", "relative_intensity": 2, "raman_active": false, "kinetic_energy": "Na 49%, O 27%, Ir 22%"}, {"frequency_cm-1": 158, "symmetry": "A1u", "relative_intensity": null, "raman_active": false, "kinetic_energy": "O 99%", "motion": "turns NO₂ groups"}, {"frequency_cm-1": 165, "symmetry": "Eu (⊥ c)", "relative_intensity": 4, "raman_active": false, "kinetic_energy": "O 70%, Ir 20%", "motion": "shifts NO₂ groups"}, {"frequency_cm-1": 168, "symmetry": "Eg", "relative_intensity": null, "raman_active": true, "kinetic_energy": "O 86%"}, {"frequency_cm-1": 171, "symmetry": "A2u (∥ c)", "relative_intensity": 0, "raman_active": false, "kinetic_energy": "Na 71%, O 23%"}, {"frequency_cm-1": 183, "symmetry": "A1u", "relative_intensity": null, "raman_active": false, "kinetic_energy": "O 86%", "motion": "shifts NO₂ groups"}, {"frequency_cm-1": 184, "symmetry": "Eg", "relative_intensity": null, "raman_active": true, "kinetic_energy": "O 88%"}, {"frequency_cm-1": 218, "symmetry": "Eg", "relative_intensity": null, "raman_active": true, "kinetic_energy": "Na 53%, O 42%"}, {"frequency_cm-1": 223, "symmetry": "Eu (⊥ c)", "relative_intensity": 3, "raman_active": false, "kinetic_energy": "Na 47%, O 45%"}, {"frequency_cm-1": 243, "symmetry": "A2u (∥ c)", "relative_intensity": 6, "raman_active": false, "kinetic_energy": "O 51%, Na 35%"}, {"frequency_cm-1": 261, "symmetry": "A1g", "relative_intensity": null, "raman_active": true, "kinetic_energy": "Na 58%, O 40%"}, {"frequency_cm-1": 273, "symmetry": "Eu (⊥ c)", "relative_intensity": 4, "raman_active": false, "kinetic_energy": "O 63%, N 19%, Ir 16%", "motion": "shifts NO₂ groups"}, {"frequency_cm-1": 281, "symmetry": "Eg", "relative_intensity": null, "raman_active": true, "kinetic_energy": "O 79%, N 21%"}, {"frequency_cm-1": 290, "symmetry": "A2u (∥ c)", "relative_intensity": 0, "raman_active": false, "kinetic_energy": "O 46%, Na 32%", "motion": "shifts NO₂ groups"}, {"frequency_cm-1": 299, "symmetry": "Eg", "relative_intensity": null, "raman_active": true, "kinetic_energy": "O 72%, N 24%", "motion": "shifts NO₂ groups"}, {"frequency_cm-1": 329, "symmetry": "A1g", "relative_intensity": null, "raman_active": true, "kinetic_energy": "O 79%, N 20%", "motion": "shifts NO₂ groups"}, {"frequency_cm-1": 335, "symmetry": "A1g", "relative_intensity": null, "raman_active": true, "kinetic_energy": "O 68%, N 23%"}, {"frequency_cm-1": 380, "symmetry": "Eu (⊥ c)", "relative_intensity": 2, "raman_active": false, "kinetic_energy": "O 70%, N 22%", "motion": "turns NO₂ groups"}, {"frequency_cm-1": 422, "symmetry": "A2u (∥ c)", "relative_intensity": 0, "raman_active": false, "kinetic_energy": "O 59%, Ir 23%, N 18%"}, {"frequency_cm-1": 516, "symmetry": "A2g", "relative_intensity": null, "raman_active": false, "kinetic_energy": "N 79%, O 21%", "motion": "turns NO₂ groups"}, {"frequency_cm-1": 566, "symmetry": "Eg", "relative_intensity": null, "raman_active": true, "kinetic_energy": "N 81%, O 19%", "motion": "turns NO₂ groups"}, {"frequency_cm-1": 658, "symmetry": "A1u", "relative_intensity": null, "raman_active": false, "kinetic_energy": "N 86%", "motion": "turns NO₂ groups"}, {"frequency_cm-1": 675, "symmetry": "Eu (⊥ c)", "relative_intensity": 3, "raman_active": false, "kinetic_energy": "N 84%", "motion": "turns NO₂ groups"}, {"frequency_cm-1": 855, "symmetry": "Eg", "relative_intensity": null, "raman_active": true, "kinetic_energy": "O 72%, N 28%", "motion": "bends NO₂ groups"}, {"frequency_cm-1": 861, "symmetry": "A2u (∥ c)", "relative_intensity": 4, "raman_active": false, "kinetic_energy": "O 73%, N 27%", "motion": "bends NO₂ groups"}, {"frequency_cm-1": 864, "symmetry": "Eu (⊥ c)", "relative_intensity": 5, "raman_active": false, "kinetic_energy": "O 74%, N 26%", "motion": "bends NO₂ groups"}, {"frequency_cm-1": 881, "symmetry": "A1g", "relative_intensity": null, "raman_active": true, "kinetic_energy": "O 77%, N 23%", "motion": "bends NO₂ groups"}, {"frequency_cm-1": 1342, "symmetry": "Eg", "relative_intensity": null, "raman_active": true, "kinetic_energy": "O 53%, N 47%", "motion": "stretches N–O symmetrically"}, {"frequency_cm-1": 1357, "symmetry": "A2u (∥ c)", "relative_intensity": 10, "raman_active": false, "kinetic_energy": "O 50%, N 49%", "motion": "stretches N–O symmetrically"}, {"frequency_cm-1": 1360, "symmetry": "Eu (⊥ c)", "relative_intensity": 72, "raman_active": false, "kinetic_energy": "N 51%, O 49%", "motion": "stretches N–O symmetrically"}, {"frequency_cm-1": 1425, "symmetry": "A1g", "relative_intensity": null, "raman_active": true, "kinetic_energy": "N 54%, O 46%", "motion": "stretches N–O"}, {"frequency_cm-1": 1435, "symmetry": "Eg", "relative_intensity": null, "raman_active": true, "kinetic_energy": "N 63%, O 37%", "motion": "stretches N–O antisymmetrically"}, {"frequency_cm-1": 1450, "symmetry": "Eu (⊥ c)", "relative_intensity": 15, "raman_active": false, "kinetic_energy": "N 65%, O 35%", "motion": "stretches N–O antisymmetrically"}, {"frequency_cm-1": 1460, "symmetry": "A2u (∥ c)", "relative_intensity": 100, "raman_active": false, "kinetic_energy": "N 65%, O 35%", "motion": "stretches N–O antisymmetrically"}, {"frequency_cm-1": 1493, "symmetry": "A1g", "relative_intensity": null, "raman_active": true, "kinetic_energy": "N 64%, O 36%", "motion": "stretches N–O antisymmetrically"}]}, "ground_state": {"method": "r²SCAN", "program": "dft", "energy_above_hull_meV_per_atom": 72, "magnetic_order": "none"}, "notes_on_the_results": {"notes": ["The Born charges, as means over directions and each element's atoms, are 1.28 for Na, 0.27 for Ir, 1.55 for N and −1.12 for O. A line's dipole needn't follow from the mean Born charges, since their principal values run from 0.96 to 1.47 for Na, from −0.23 to 0.52 for Ir, from 0.33 to 2.45 for N and from −2.10 to −0.41 for O.", "The lowest vibration at Γ, at 23 cm⁻¹, is too near zero to tell whether the crystal would distort."]}, "run_times": {"this_property": ["r²SCAN DFPT Γ-point phonons, permittivity and Born charges with their ground state (22 atoms, 50 k-points, further k-points of its own for the field's response): 44 s on 16 vCPUs (AMD EPYC)."]}}